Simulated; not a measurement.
{"material": "amorphous Al₅₇Ta₄₃ oxide", "family": "optical oxide films and glasses", "design": {"base": "Al", "second": "Ta", "second_percent": 43, "third": null, "third_percent": 0, "fourth": null, "fourth_percent": 0}, "nominal_atomic_percent": {"Al": 19.45, "O": 65.87, "Ta": 14.68}, "method": "One cell of this glass, which learned potentials quenched from the melt and DFT then relaxed. One cell's values scatter about the glass's. Springs kept the hot anions from pairing. So fast a quench leaves more disorder than a real glass has, and the composition may really crystallise or unmix. VASP then calculated the cells in r²SCAN+rVV10 at one k-point, without spin. A cell counts as relaxed if no force is over 0.15 eV/Å. A learned potential proposes how the ions follow a strain or a field, and directions in which it slides are pinned. That can leave one cell's modulus a fifth too high. The moduli are Voigt's averages, an upper bound. Neighbours are counted within 1.32 times the cation's usual distance to its three nearest anions, and their means are over the cations. The mean bond length averages each kind of bond's median. The formation energy is from the elements' crystals and molecules, whose runs had their own cutoff and k-meshes, with no correction. The electrons' responses are plain r²SCAN's. The spectrum is of independent electrons on a finer mesh, with the empty bands raised by HSE06's shift. Tauc's line is fitted where α is 30,000 to 200,000 per cm, and no gap is given where it ends well below the cells' lowest transitions. The index is at 633 nm, from ε∞ in a finite field, with that spectrum's dispersion.", "check_against_measurements": {"summary": "Against measurements on dense films and bulk glasses of oxides and oxynitrides, this method's mean error, and its root-mean-square error in a change, were: density 1% low and 5% (45 cases); Young's modulus 18% low and 21% (29 cases); index 1% high and 3% (34 cases); dielectric constant κ 3% low and 37% (76 cases); Tauc gap 13% low and 23% (31 cases, and 1 with no value). Over amorphous materials of all sorts, they were 1% high and 2% for 50 bond lengths, and 1% high and 13% for 53 coordination numbers. No formation energy or thermal conductivity was compared.", "properties": {"density": {"bar": "met", "least_change_taken_as_resolved": "12%"}, "Young's modulus": {"bar": "missed, with an error in a change of 21% (23% among films), against a bar of 11% and 64% for predicting no change", "least_change_taken_as_resolved": "26%"}, "refractive index": {"bar": "missed, with an error in a change of 4.1% among films, against a bar of 3.5% and 19% for predicting no change", "least_change_taken_as_resolved": "7%"}, "dielectric constant κ": {"bar": "missed, with an error in a change of 37% (45% among films), against a bar of 15% and 90% for predicting no change", "least_change_taken_as_resolved": "57%"}, "Tauc gap": {"bar": "missed, with an error in a change of 23%, against a bar of 9% and 39% for predicting no change", "least_change_taken_as_resolved": "26%"}, "mean bond length": {"bar": "missed, with an error in a change of 2.7% among films, against a bar of 2% and 22% for predicting no change", "least_change_taken_as_resolved": "4%"}, "mean coordination number": {"bar": "missed, with an error in a change of 13% (15% among films), against a bar of 10% and 69% for predicting no change", "least_change_taken_as_resolved": "17%"}}}, "atoms_in_the_cell": {"Al": 20, "O": 65, "Ta": 14}, "density_g_per_cm3": 5.647, "youngs_modulus_gpa": 129.267, "mean_coordination": 5.0, "mean_bond_length_angstrom": 1.879, "formation_energy_ev_per_atom": -3.132, "static_dielectric_constant": 13.589, "refractive_index": 1.905, "tauc_gap_ev": 4.945, "bulk_modulus_gpa": 104.23, "shear_modulus_gpa": 49.976, "electronic_dielectric_constant": 3.517, "hse06_gap_between_levels_at_gamma_ev": 4.893, "failures": [], "structure_from_the_learned_potential": {"cubic_cell_side_angstrom": 10.666, "positions_angstrom": {"Al": [[9.009, 4.271, 6.308], [0.419, 2.008, 9.8], [6.298, 6.854, 3.541], [5.549, 6.382, 6.096], [1.901, 4.361, 2.739], [4.435, 9.747, 6.974], [4.657, 2.075, 6.125], [0.42, 0.129, 3.732], [10.146, 2.232, 2.126], [6.904, 9.257, 4.957], [6.974, 2.177, 7.527], [3.176, 4.3, 7.402], [0.287, 4.373, 7.987], [3.612, 0.069, 3.93], [1.054, 6.854, 1.727], [1.475, 0.018, 0.831], [2.566, 8.402, 4.316], [1.036, 5.847, 5.479], [3.898, 4.56, 4.437], [2.225, 4.426, 10.443]], "O": [[8.306, 7.378, 9.055], [1.961, 1.186, 10.232], [5.258, 8.041, 7.887], [2.766, 2.648, 8.115], [3.814, 7.257, 0.023], [6.118, 3.353, 0.7], [7.544, 3.908, 7.402], [6.156, 9.858, 6.516], [6.342, 2.26, 5.695], [3.708, 3.495, 5.814], [8.303, 1.174, 6.742], [3.178, 3.206, 0.526], [5.131, 2.048, 7.827], [3.942, 1.095, 2.582], [5.589, 9.346, 0.709], [3.164, 5.052, 9.13], [3.578, 3.751, 2.905], [0.084, 10.04, 10.639], [9.904, 9.586, 3.185], [0.205, 7.344, 0.279], [8.464, 3.526, 4.729], [0.098, 8.458, 8.364], [7.103, 6.466, 6.984], [4.978, 10.418, 8.755], [7.741, 5.878, 3.325], [2.309, 7.607, 2.695], [2.774, 10.391, 7.851], [2.597, 7.653, 8.308], [7.564, 9.761, 9.0], [3.308, 8.741, 5.984], [2.213, 5.255, 4.285], [10.049, 5.297, 5.153], [4.174, 9.124, 3.465], [7.336, 8.542, 3.264], [2.772, 9.602, 1.003], [8.481, 9.0, 0.794], [4.738, 1.268, 10.602], [0.781, 3.778, 9.575], [8.867, 1.25, 2.948], [10.664, 1.126, 8.427], [4.096, 0.557, 5.546], [1.271, 7.599, 5.526], [9.827, 2.11, 0.356], [1.958, 10.078, 4.069], [0.352, 3.585, 2.856], [7.021, 0.133, 4.036], [6.004, 2.697, 3.068], [1.569, 5.031, 6.981], [4.283, 5.704, 7.083], [5.354, 5.462, 4.584], [9.55, 5.373, 7.752], [7.292, 1.795, 9.329], [8.632, 3.552, 2.03], [8.294, 8.789, 6.112], [5.937, 7.752, 5.071], [0.384, 10.113, 6.399], [1.817, 5.319, 1.233], [7.314, 0.782, 1.012], [5.949, 5.812, 9.3], [8.329, 4.338, 10.03], [0.787, 0.956, 2.17], [0.014, 1.413, 4.83], [5.166, 6.951, 2.254], [10.433, 6.238, 2.719], [10.291, 3.136, 6.892]], "Ta": [[7.247, 8.471, 7.569], [9.846, 8.549, 10.054], [3.528, 1.174, 8.982], [7.685, 5.534, 8.673], [9.275, 4.923, 3.321], [4.129, 8.38, 1.603], [1.55, 8.829, 7.13], [7.831, 2.777, 0.271], [7.349, 2.061, 4.071], [4.561, 2.541, 1.586], [4.138, 6.758, 8.929], [8.267, 9.946, 2.404], [6.304, 10.617, 10.197], [10.138, 1.164, 6.64]]}}, "structure_relaxed_by_dft": {"cubic_cell_side_angstrom": 10.654, "positions_angstrom": {"Al": [[8.992, 4.281, 6.316], [0.413, 2.003, 9.793], [6.296, 6.845, 3.539], [5.552, 6.368, 6.097], [1.889, 4.37, 2.737], [4.434, 9.714, 6.974], [4.648, 2.072, 6.116], [0.424, 0.126, 3.732], [10.134, 2.223, 2.138], [6.889, 9.255, 4.936], [6.963, 2.168, 7.522], [3.167, 4.291, 7.384], [0.29, 4.376, 7.981], [3.613, 0.067, 3.927], [1.056, 6.858, 1.715], [1.485, 0.015, 0.83], [2.568, 8.385, 4.307], [1.04, 5.844, 5.472], [3.902, 4.557, 4.421], [2.21, 4.426, 10.432]], "O": [[8.297, 7.358, 9.058], [1.955, 1.18, 10.209], [5.249, 8.032, 7.855], [2.757, 2.644, 8.091], [3.796, 7.229, 0.038], [6.1, 3.365, 0.701], [7.543, 3.893, 7.42], [6.149, 9.847, 6.5], [6.331, 2.273, 5.689], [3.702, 3.491, 5.796], [8.281, 1.174, 6.711], [3.154, 3.193, 0.506], [5.125, 2.042, 7.82], [3.926, 1.097, 2.577], [5.59, 9.343, 0.71], [3.149, 5.042, 9.114], [3.568, 3.759, 2.888], [0.099, 10.032, 10.619], [9.904, 9.562, 3.184], [0.195, 7.331, 0.273], [8.452, 3.539, 4.745], [0.08, 8.444, 8.339], [7.114, 6.449, 6.975], [4.981, 10.411, 8.745], [7.742, 5.879, 3.324], [2.316, 7.601, 2.685], [2.776, 10.369, 7.838], [2.595, 7.656, 8.307], [7.573, 9.734, 8.984], [3.309, 8.721, 5.97], [2.219, 5.258, 4.28], [10.039, 5.302, 5.16], [4.189, 9.116, 3.463], [7.314, 8.535, 3.257], [2.79, 9.6, 0.99], [8.468, 9.012, 0.783], [4.74, 1.263, 10.59], [0.773, 3.771, 9.566], [8.873, 1.232, 2.967], [10.608, 1.124, 8.428], [4.091, 0.553, 5.544], [1.268, 7.591, 5.51], [9.817, 2.11, 0.369], [1.962, 10.061, 4.06], [0.342, 3.587, 2.858], [7.001, 0.142, 4.027], [5.979, 2.685, 3.072], [1.566, 5.031, 6.969], [4.283, 5.691, 7.079], [5.359, 5.454, 4.578], [9.541, 5.378, 7.753], [7.282, 1.782, 9.325], [8.592, 3.511, 2.064], [8.288, 8.798, 6.081], [5.941, 7.739, 5.077], [0.39, 10.115, 6.39], [1.808, 5.317, 1.23], [7.304, 0.8, 1.029], [5.937, 5.812, 9.299], [8.33, 4.339, 10.049], [0.79, 0.953, 2.166], [0.04, 1.429, 4.822], [5.169, 6.924, 2.244], [10.444, 6.228, 2.721], [10.279, 3.143, 6.89]], "Ta": [[7.237, 8.456, 7.538], [9.828, 8.548, 10.035], [3.525, 1.17, 8.969], [7.684, 5.524, 8.683], [9.279, 4.92, 3.334], [4.136, 8.365, 1.605], [1.552, 8.814, 7.12], [7.824, 2.768, 0.294], [7.347, 2.069, 4.067], [4.546, 2.545, 1.577], [4.137, 6.738, 8.929], [8.261, 9.943, 2.408], [6.318, 10.612, 10.177], [10.126, 1.172, 6.626]]}}, "run_times": ["melt and quench on the learned potential PET-MAD-S 1.6 (with VASP's single points, to correct its pressure), 4 runs (99 to 100 atoms): 6,459 to 7,267 s each on 4 vCPUs (AMD EPYC).", "r²SCAN+rVV10 relaxation in VASP, 6 runs (99 to 100 atoms): 370 to 891 s each on 16 vCPUs (AMD EPYC).", "r²SCAN response to a field in VASP, 4 runs (99 to 100 atoms): 995 to 1,584 s each on 16 vCPUs (AMD EPYC, Intel Xeon).", "r²SCAN+rVV10 force constants in VASP, 4 runs (99 to 100 atoms): 459 to 736 s each on 16 vCPUs (AMD EPYC, Intel Xeon).", "r²SCAN+rVV10 elastic constants in VASP, 6 runs (99 to 100 atoms): 648 to 1,241 s each on 16 vCPUs (AMD EPYC, Intel Xeon).", "HSE06 levels in VASP, 4 runs (99 to 100 atoms): 122 to 240 s each on 16 vCPUs (AMD EPYC).", "r²SCAN optical spectrum in VASP, 4 runs (99 to 100 atoms): 583 to 690 s each on 16 vCPUs (AMD EPYC).", "melt and quench on the learned potential PET-MAD-S 1.6, 2 runs (99 to 100 atoms): 3,694 to 3,704 s each on 4 vCPUs (Intel Xeon)."]}